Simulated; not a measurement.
{"formula": "NdZn2", "space_group": "Imma", "property": "surface energy and work function", "of": {"face": "(1 1 0)", "termination": "Zn, with Nd at 0.76 Å beneath it as cut"}, "method": {"name": "r²SCAN on a slab", "program": "our DFT code", "known_error": "In our r²SCAN tests, work functions were 0.2 eV too low on average and up to 0.7 (37 faces of 16 crystals), and five elements' mean surface energies within 21% of measurement; compounds' are untested."}, "notes": ["The surface stress is rough: in our test on one face of a metal, it went from 0.8 to 1.9 N/m with the mesh and the thickness.", "The slab is bare and stoichiometric. A learned potential (PET-OMat) chose its cut and starting positions, from which r²SCAN relaxed it. A reconstruction may have been missed, and no other thickness was tried.", "The remaining notes are on the crystal's structure and ground state.", "Nd is calculated as trivalent, with its 4f electrons held in the core, so their moment and levels are left out. Its PAW file is pslibrary's, regenerated with an added f projector that was set by agreement with VASP."], "caution": "The crystal's structure or ground state is in some doubt; see the notes after the results.", "values": {"surface_energy_J_per_m2": 1.21, "work_function_eV": 3.27, "tensile_surface_stress_averaged_over_directions_N_per_m": 0.8, "outer_atoms_move_out_from_slab_middle_A": {"Zn": -0.3}}, "structure": {"cell": {"a": 4.572, "b": 7.437, "c": 7.453}, "sites": [["Nd", "4e", 0, 0.25, 0.0383], ["Zn", "8h", 0, 0.0561, 0.665]], "relaxed_in": "r²SCAN", "starting_structure": "a measured one from the Crystallography Open Database", "slab": {"atoms": 24, "thickness_A": 15.6, "surface_cell": {"a": 5.74, "b": 5.74, "gamma": 81.0}}}, "ground_state": {"method": "r²SCAN", "program": "our DFT code", "energy_above_hull_meV_per_atom": 0, "magnetic_order_without_4f_moments": "none"}, "notes_on_the_results": {"notes": ["The cut breaks 30.7 Nd–Zn (3.10 to 3.36 Å), 9.2 Zn–Zn (2.60 to 2.61 Å) and 6.1 Nd–Nd (3.76 to 3.90 Å) bonds per nm², for the two new faces together.", "The remaining notes are on the crystal's structure and ground state.", "Learned potentials relaxed some other structures of this formula and put them higher, and DFT didn't calculate them, so one may still be lower."]}, "run_times": {"this_property": ["The learned potential PET-OMat, first guess at the structure, which DFT may not use (6 atoms): 12 s on 4 vCPUs (AMD EPYC).", "The learned potential PET-OMat, screening and relaxations of candidate slabs, 3 runs (at most 112 atoms): from 37 s (1 face) to 2.7 min (12 faces) on 16 vCPUs, summing to 4.1 min.", "Our DFT code, r²SCAN relaxation in a fixed cell, 4 runs (cell with vacuum): from 12 s (18 atoms, 64 k-points, 4 steps) to 73 s (24 atoms, 49 k-points, 5 steps) on 16 vCPUs, summing to 3.0 min.", "Our DFT code, r²SCAN single point, 7 runs: from 9 s (6 atoms, 1,700 k-points) to 80 s (24 atoms, 100 k-points, cell with vacuum) on 16 vCPUs, summing to 4.5 min.", "Together these used 3.1 vCPU-hours.", "These runs were for 4 cuts of its faces together."]}}